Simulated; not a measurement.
{"formula": "SrBiO2Cl", "space_group": "Cmcm", "property": "lattice thermal conductivity", "of": {"temperature_K": 600}, "method": {"name": "the phonons' Boltzmann equation with three-phonon, four-phonon and isotope scattering, and wave-like tunnelling between branches, on forces from r²SCAN", "program": "The DFT code, phono3py 4.13 and FourPhonon 1.3, with our own scripts for the force constants", "known_error": "In our test of r²SCAN near 300 K on 7 crystals with such strongly damped phonons, it was typically a factor of 1.4 from the measured value, and mostly too low."}, "notes": ["The crystal is taken as perfectly ordered, and any mixing of its elements on one kind of site, as in a solid solution, would usually lower the conductivity, and greatly if their masses differ widely.", "The conductivity is a mean over directions, for the perfect lattice as it is at 0 K, whether or not that survives to this temperature.", "The force constants were fitted to the forces in 128 randomly displaced supercells, with Born charges found by perturbation theory with r²SCAN.", "The strongest bonds set the cubic forces' share, which says little of a loosely held atom.", "The carriers' medians are weighted by the heat that each mode carries, and that of the free path needn't be the product of the other two. These medians follow whichever modes still carry the heat, so more scattering can raise them.", "The carriers' speed along a direction is only its part that way, and the figures that name no direction are of the mean.", "Branches are counted from the lowest at each wavevector.", "The phonons' mesh has 990 wavevectors, and a listed mode's share of the heat is that of all its equivalent wavevectors together. The modes nearest Γ also stand for the longer waves that the mesh misses, so their shares, and those of the lowest frequencies, depend on the mesh. The four-phonon rates are sampled at random, so the lifetime and share of a mode that is scattered mostly that way can be far off.", "Tunnelling between branches is in the conductivity, and is left out of the shares of the heat and of the medians.", "Wavevectors q are in the reciprocal axes of the conventional cell. After ≡ comes the shortest equivalent one.", "The vibrations are calculated without spin–orbit coupling, which can shift them with such heavy atoms.", "The remaining notes are on the crystal's structure and ground state.", "With spin–orbit coupling a gap in r²SCAN is usually too narrow, so it needn't be nearer the real one than the gap without."], "caution": "Some of these results are doubtful; see the notes after them.", "values": {"conductivity_W_per_m_K": 1.6, "conductivity_by_axis_W_per_m_K": {"a": 1.6, "b": 0.52, "c": 2.5}, "isotopically_pure_conductivity_W_per_m_K": 1.6, "conductivity_in_100_nm_grains_W_per_m_K": 1.4, "conductivity_by_axis_within_one_100_nm_grain_W_per_m_K": {"a": 1.5, "b": 0.45, "c": 2.4}, "frequency_below_which_heat_is_carried_in_100_nm_grains_cm-1": {"50%": 63, "90%": 410}, "percent_of_heat_by_the_lowest_three_branches_in_100_nm_grains": 54, "lattice_thermal_diffusivity_mm2_per_s": 0.78, "isochoric_heat_capacity_MJ_per_m3_K": 1.99, "heat_carriers": {"median_free_path_nm": 4.3, "median_speed_km_per_s": 2.2, "median_lifetime_ps": 2.6, "percent_of_heat_capacity_that_carries_half_the_heat": 5.2}, "heat_carriers_along_the_best_direction": {"median_speed_km_per_s": 2.1, "median_lifetime_ps": 2.2, "percent_of_heat_capacity_that_carries_half_the_heat": 3.5}, "heat_carriers_along_the_worst_direction": {"median_speed_km_per_s": 1.5, "median_lifetime_ps": 5.5, "percent_of_heat_capacity_that_carries_half_the_heat": 0.38}, "frequency_below_which_heat_is_carried_cm-1": {"50%": 58, "90%": 401}, "percent_of_heat_by_frequency_cm-1": {"0 to 50": 39, "50 to 100": 24, "100 to 150": 5, "150 to 200": 2, "200 to 250": 1, "250 to 300": 3, "300 to 350": 7, "350 to 400": 8, "400 to 450": 3, "450 to 500": 5, "over 500": 2}, "percent_of_heat_by_branch": {"1": 13, "2": 24, "3": 20, "4": 3, "5": 1, "6": 1, "7 to 30": 38}, "modes_that_carry_the_most_heat": [{"branch": 3, "at": "q = (0, 1/5, 0)", "equivalent_wavevectors": 2, "frequency_cm-1": 16, "speed_km_per_s": 2.9, "lifetime_ps": 34, "percent_of_heat": 1.5}, {"branch": 3, "at": "q = (0, 0, 1/11)", "equivalent_wavevectors": 2, "frequency_cm-1": 26, "speed_km_per_s": 4.5, "lifetime_ps": 13, "percent_of_heat": 1.4}, {"branch": 3, "at": "q = (1/9, 1/5, 1/11)", "equivalent_wavevectors": 8, "frequency_cm-1": 34, "speed_km_per_s": 3.6, "lifetime_ps": 5.4, "percent_of_heat": 1.2}, {"branch": 3, "at": "q = (1/9, 0, 1/11)", "equivalent_wavevectors": 4, "frequency_cm-1": 33, "speed_km_per_s": 3.8, "lifetime_ps": 8.1, "percent_of_heat": 1.2}, {"branch": 3, "at": "q = (0, 1/5, 1/11)", "equivalent_wavevectors": 4, "frequency_cm-1": 28, "speed_km_per_s": 4.1, "lifetime_ps": 6.1, "percent_of_heat": 1.0}, {"branch": 2, "at": "q = (1/9, 0, 1/11)", "equivalent_wavevectors": 4, "frequency_cm-1": 23, "speed_km_per_s": 2.7, "lifetime_ps": 12, "percent_of_heat": 0.9}, {"branch": 2, "at": "q = (0, 0, 1/11)", "equivalent_wavevectors": 2, "frequency_cm-1": 11, "speed_km_per_s": 2.0, "lifetime_ps": 43, "percent_of_heat": 0.9}, {"branch": 3, "at": "q = (1/9, 0, 0)", "equivalent_wavevectors": 2, "frequency_cm-1": 27, "speed_km_per_s": 4.0, "lifetime_ps": 7.5, "percent_of_heat": 0.8}], "heat_capacity_weighted_anharmonic_linewidth_percent_of_frequency": 7.6, "that_linewidth_without_four_phonon_scattering_percent": 4.6, "cubic_forces_at_classical_thermal_displacements_percent_of_harmonic": 23, "four_phonon_percent_of_heat_carrying_phonons_scattering": 19, "tunnelling_percent_of_conductivity": 14}, "structure": {"cell": {"a": 5.734, "b": 12.461, "c": 5.612}, "sites": [["Sr", "4c", 0, 0.1096, 0.25], ["Bi", "4c", 0, 0.4182, 0.25], ["O", "8e", 0.267, 0, 0], ["Cl", "4c", 0, 0.7556, 0.25]], "relaxed_in": "r²SCAN", "starting_structure": "a calculated one from the Materials Project"}, "ground_state": {"method": "r²SCAN", "program": "dft", "energy_above_hull_meV_per_atom": 0, "magnetic_order": "none"}, "notes_on_the_results": {"notes": ["The conductivity would be 26% higher without four-phonon scattering, and 1% lower in the relaxation-time approximation.", "Our own correction for the longest sound waves, which phono3py's mesh samples poorly, gives 5% of the conductivity.", "The grains' walls are taken to scatter every phonon. The conductivity in grains includes 0.23 W/(m K) of tunnelling, which was calculated again with the walls' scattering added to the modes' widths. The values by axis within one grain include tunnelling.", "Tunnelling isn't calculated again for the mean values without four-phonon scattering and with one isotope of each element, but is held at 0.22 W/(m K).", "By the fitted force constants, the lowest optical mode at Γ is 81 cm⁻¹, moving the atoms mostly along a, with 89% of its kinetic energy on Cl; and the lowest mode of the waves that double the cell, at the zone-boundary point q = (1, 0, 0) ≡ (0, 1, 0), is 17 cm⁻¹, moving the atoms mostly along a, with 60% of its kinetic energy on Bi and 29% on Sr. Under 40 cm⁻¹ the fit can be off by tens of cm⁻¹, and can hide a weak instability. A mode can be low because its atoms are heavy, so these shares needn't show which atom is held most loosely.", "At 600 K its phonons are strongly damped. Heat then also shifts their frequencies, which is left out, and can change the value by a third or more.", "A separate calculation of its harmonic spectrum, by frozen waves, found no imaginary mode at its own wavevectors.", "The remaining notes are on the crystal's structure and ground state.", "Without spin–orbit coupling, a wide gap in r²SCAN of an oxide of Bi is typically within about 10% of the measured edge of absorption."]}, "run_times": {"this_property": ["Drawing of randomly displaced supercells: 1 s on 4 vCPUs (AMD EPYC).", "r²SCAN single point, 98 runs: from 10 s (30 atoms, 4 k-points) to 34 s (40 atoms, 2×2×2 k-mesh) on 4 vCPUs (AMD EPYC), summing to 35 min.", "r²SCAN single point, 34 runs: from 7 s (40 atoms, 9 k-points) to 14 s (50 atoms, 2×2×2 k-mesh) on 16 vCPUs (AMD EPYC), summing to 6.0 min.", "r²SCAN DFPT permittivity and Born charges with their ground state (10 atoms, 48 k-points, further k-points of its own for the field's response): 11 s on 16 vCPUs (AMD EPYC).", "phono3py and FourPhonon, phonon Boltzmann transport with three-phonon scattering and randomly sampled four-phonon processes, after a fit of force constants to given forces (10 atoms, 990 three-phonon q-points): 6.0 min on 16 vCPUs (AMD EPYC).", "Together these used 5.5 vCPU-hours."]}}